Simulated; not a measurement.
{"formula": "V3Al7", "space_group": "C2/m", "property": "Bader charges", "method": {"name": "r²SCAN, with Bader's analysis of the density", "program": "our DFT code", "known_error": "In our tests on over 100 crystals, our DFT code's and VASP's mean charges of an element differed by 0.01 e in the median, and by about 0.3 e at most, in perchlorates, where our DFT code's match a calculation with all the electrons."}, "notes": ["Sites are numbered by element in the order of the structure's list, and are given only where an element's atoms differ by 0.05 e or more.", "A Bader charge is not an oxidation state: in a salt it's usually smaller, and in an alloy it also counts how the atoms share the space.", "Our own script averages the atoms' charges, and gives any maximum of the density on a bond between two like atoms of a non-metal or metalloid to those atoms.", "Electrons between the atoms, as in an electride, count as an atom's unless the density has a maximum there.", "The remaining notes are on the crystal's structure and ground state.", "r²SCAN can give a metal moments that are too large, or that the real one lacks, and can choose the wrong order."], "values": {"mean_charges_e": {"V": 0.14, "Al": -0.06}, "charges_of_unlike_sites_e": {"Al1": -0.29, "Al2": -0.02, "Al3": -0.07, "Al4": 0.02}, "mean_basin_volumes_Å3": {"V": 14.2, "Al": 14.7}}, "structure": {"cell": {"a": 14.051, "b": 3.751, "c": 5.589, "beta": 98.19}, "sites": [["V", "2a", 0, 0, 0], ["V", "4i", 0.195, 0, 0.6055], ["Al", "2c", 0, 0, 0.5], ["Al", "4i", 0.2033, 0, 0.1063], ["Al", "4i", 0.3953, 0, 0.6984], ["Al", "4i", 0.4026, 0, 0.1993]], "relaxed_in": "r²SCAN", "starting_structure": "a calculated one from the Alexandria database"}, "ground_state": {"method": "r²SCAN", "program": "our DFT code", "energy_above_hull_meV_per_atom": 75, "magnetic_order": "antiferromagnetic"}, "run_times": {"this_property": ["Our DFT code, r²SCAN single point with Bader charges (20 atoms, 378 k-points, spin-polarised): 2.1 min on 16 vCPUs (AMD EPYC)."]}}